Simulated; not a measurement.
{"property": "migration barrier of a dopant or an impurity", "host": "AlN", "host_structure": "wurtzite", "guest": "Si", "defect": "interstitial Si", "charge": 4, "unpaired_electrons": 0, "choice_of_charge": "A rough first look in r²SCAN tried the charges +4, +2 and 0. This one was taken as the lowest of those over part of the gap. It needn't be the stable one at a given Fermi level.", "definition": "The highest point of the lowest path that was found on which the guest can travel without end in at least one direction, counted from the defect's lowest form (a form is a relaxed local minimum), at a fixed charge and spin. As for diffusion in equilibrium, the path needn't pass through that form, though a guest that starts there has to get out of it first. The guest may take a host atom's site while that atom stays beside it (within 3.3 Å for the lowest form, unless the path has a lower one, and about 4.7 Å on the way, or 0.3 Å more in the larger cell). It leaves out the energy to form the defect, and any trapping at others.", "method": "Plane-wave PAW DFT in our DFT code, on the host's r²SCAN lattice, with the supercell fixed and all atoms free. Forms were relaxed from many starts and joined by climbing-image elastic bands, in r²SCAN at 420 eV, in 96 sites with one mean-value k-point. The search then went on from its low forms and hops in 300 sites with the Γ point. In all it took 185 relaxations and 172 bands in r²SCAN. r²SCAN's barrier is from single points on the deciding structures, at 520 eV with one mean-value k-point. HSE06's adds to each of those the change from r²SCAN to HSE06 in the 96-site cell, where both relaxed the forms and the bands. HSE06 had no search of its own. The barrier has no spin polarisation. Single points at 420 eV, with the searches' k-points, then tested the lowest form and the highest saddle against r²SCAN's triplet and, if that lay under 2.5 eV above, against a start with opposite spins. Warnings about magnetism can come from those. A charged cell has a uniform background, and no correction, which would nearly cancel in a barrier. There is no zero-point, thermal, spin–orbit or added dispersion term.", "known_errors": "Against measured barriers of interstitials, r²SCAN missed 13 in covalent semiconductors, mostly silicon, by 0.11 eV on average (at worst 0.75 too low); 5 of H, Li and He in TiO₂, SnO₂ and In₂O₃ by 0.42 eV on average (at worst 1.15 too low); and 10 loosely measured ones, most in nitrides, by 0.43 eV on average (at worst 1.15 too low). HSE06 did about as well. None was of a halogen or in HfO₂, ZrO₂ or Al₂O₃, and a measured barrier can include trapping or be along a harder direction. The search can miss a lower form or path. A second one, with other random starts and twice the effort, moved 3 of 97 barriers by over 0.1 eV. VASP, on the same structures, came within 0.02 eV of 18 r²SCAN barriers of closed-shell defects in hosts with a gap, on average, and 0.11 at worst.", "doubts": ["Some of these results are doubtful; see the notes after them."], "migration_barrier_eV": {"r2SCAN": 2.81, "HSE06": 2.85}, "r2SCAN_barrier_is_for_travel": "within the (0 0 1) plane", "directions": {"about": "These are r²SCAN's as relaxed, and those by extent count from form A. Directions and planes are in the conventional cell, and stand for their equivalents, which together may span more dimensions than one path does. All but the lowest had a lighter search, and so are upper bounds.", "r2SCAN_barriers_by_extent_of_travel_eV": {"within the (0 0 1) plane": 2.81, "in all three dimensions": 2.85}, "if_it_never_rests_on_a_host_site": {"r2SCAN_barrier_eV": 1.82, "from_a_form_whose_r2SCAN_energy_is_eV": 0.98, "which_is": "Si 1.0 Å from a site of Al, with a displaced Al atom 2.5 Å from it. Nearest to the guest are 4 N at 1.69 to 1.83 Å."}}, "path": {"about": "Structures and energies here are r²SCAN's as relaxed, before the final single points, and energies count from form A. A letter stands for all of a form's copies by symmetry, and a hop may be taken either way. Up to five of the lowest forms are listed, with those on the path. Other atoms than those named may lie well off their sites.", "forms": {"A": {"r2SCAN_energy_eV": 0.0, "is": "Si on a site of Al, with a displaced Al atom 4.6 Å from it. Nearest to the guest are 4 N at 1.76 to 1.78 Å."}, "B": {"r2SCAN_energy_eV": 0.21, "is": "Si on a site of Al, with a displaced Al atom 3.6 Å from it. Nearest to the guest are 4 N at 1.77 to 1.80 Å."}, "C": {"r2SCAN_energy_eV": 0.39, "is": "Si on a site of Al, with a displaced Al atom 2.5 Å from it. Nearest to the guest are 4 N at 1.73 to 1.84 Å."}, "D": {"r2SCAN_energy_eV": 0.44, "is": "Si on a site of Al, with a displaced Al atom 2.5 Å from it. Nearest to the guest are 4 N at 1.73 to 1.79 Å."}, "E": {"r2SCAN_energy_eV": 0.57, "is": "Si on a site of Al, with a displaced Al atom 2.7 Å from it. Nearest to the guest are 4 N at 1.75 to 1.82 Å."}, "F": {"r2SCAN_energy_eV": 0.86, "is": "Si on a site of Al, with a displaced Al atom 2.4 Å from it. Nearest to the guest are 4 N at 1.70 to 1.83 Å."}, "G": {"r2SCAN_energy_eV": 0.98, "is": "Si 1.0 Å from a site of Al, with a displaced Al atom 2.5 Å from it. Nearest to the guest are 4 N at 1.69 to 1.83 Å."}, "H": {"r2SCAN_energy_eV": 1.99, "is": "Si between the sites. Nearest to the guest are 4 N at 1.74 to 1.87 Å."}}, "hops": [{"hop": 1, "between": ["C", "A"], "largest_moves": "Al by 1.7 Å and Al by 1.6 Å", "r2SCAN_energies_along_it_eV": [0.39, 0.68, 0.81, 1.74, 1.01, 0.38, 0.0]}, {"hop": 2, "between": ["A", "B"], "largest_moves": "Al by 1.7 Å and Al by 1.6 Å", "r2SCAN_energies_along_it_eV": [0.0, 0.42, 1.2, 1.73, 1.37, 0.63, 0.62, 0.5, 0.21]}, {"hop": 3, "between": ["F", "B"], "largest_moves": "Al by 1.7 Å and Al by 1.6 Å", "r2SCAN_energies_along_it_eV": [0.86, 1.02, 1.16, 1.58, 1.99, 1.54, 0.54, 0.21]}, {"hop": 4, "between": ["G", "F"], "largest_moves": "Si by 0.9 Å and Al by 0.8 Å", "r2SCAN_energies_along_it_eV": [0.98, 1.17, 1.43, 1.14, 1.05, 0.86]}, {"hop": 5, "between": ["G", "H"], "largest_moves": "Al by 1.5 Å and Si by 1.3 Å", "r2SCAN_energies_along_it_eV": [0.98, 1.17, 1.48, 2.24, 2.81, 2.78, 2.34, 1.99], "is_the_highest": true}, {"hop": 6, "between": ["H", "H"], "largest_moves": "Si by 0.8 Å, Al by 0.7 Å and Al by 0.7 Å", "r2SCAN_energies_along_it_eV": [1.99, 2.16, 2.12, 2.18, 1.99]}], "a_sequence_of_hops_that_repeats": [1, 2, 3, 4, 5, 6, 5, 4, 3, 2, 1], "at_the_highest_saddle": "Nearest to the guest are 3 N at 1.68 to 1.75 Å and 1 N at 1.98 Å.", "in_HSE06": "Its value is from another path than this one, which comes close in r²SCAN."}, "r2SCAN_as_relaxed_by_sites_in_the_supercell_eV": {"96": 2.4, "300": 2.81, "96, for the larger cell's form and saddle": 2.4}, "structures": {"about": "The cells are the host's r²SCAN ones. The atoms are those within 4.5 Å of the guest, in Å from it, as r²SCAN relaxed them. The saddle needn't lie beside the lowest form.", "space_group": "P6_3mc (186)", "conventional_cell_ang": [[3.107, 0.0, 0.0], [-1.553, 2.69, 0.0], [0.0, 0.0, 4.978]], "supercell_ang": [[0.0, 0.0, 14.935], [15.533, 0.0, 0.0], [-7.767, 13.452, 0.0]], "lowest_form": ["Si 0.00 0.00 0.00", "N -1.44 -0.83 -0.56", "N 1.48 -0.79 -0.56", "N 0.03 0.04 1.78", "N -0.08 1.65 -0.66", "Al -1.56 -0.88 2.48", "Al -1.52 -2.68 0.01", "Al 1.57 -0.90 2.50", "Al 1.55 -0.89 -2.52", "Al -1.55 -0.90 -2.52", "Al 0.03 1.84 2.48", "Al -3.10 0.04 0.00", "Al 1.56 -2.68 0.01", "Al 1.43 2.62 -0.86", "Al 3.12 0.04 0.04", "N 0.00 -0.04 -3.13", "Al -1.58 2.70 0.01", "Al -0.14 1.71 -2.64", "N 0.02 -3.56 -0.59", "N -1.53 -2.67 1.90", "N -3.08 0.02 1.89", "N 1.56 -2.67 1.89", "N -3.09 1.81 -0.60", "N -1.52 2.71 1.89", "N 3.11 0.01 1.92", "N 3.13 1.91 -0.56", "N 1.64 2.75 2.02", "N 1.53 2.69 -2.86", "N -3.08 0.02 -3.07", "N -1.53 -2.67 -3.08", "N 1.57 -2.67 -3.07", "Al 0.02 -3.57 -2.50", "Al 0.02 -3.57 2.50", "N 3.12 0.01 -3.05", "Al -3.09 1.81 2.50", "Al -3.13 1.81 -2.50", "N -1.58 2.72 -3.10", "Al 3.11 1.70 2.66", "Al 3.22 1.78 -2.57"], "highest_saddle": ["Si 0.00 0.00 0.00", "N -1.32 -0.55 0.88", "N 0.06 0.24 -1.67", "N 1.43 -0.51 0.87", "N 0.08 1.86 0.66", "Al 0.38 0.59 2.04", "Al 0.07 2.19 -1.33", "Al -1.57 -0.67 -2.05", "Al 1.69 -0.66 -2.03", "Al -1.46 -2.42 1.35", "Al 1.59 -2.42 1.36", "Al -3.01 0.27 1.33", "N 0.07 -3.29 0.70", "N -1.48 -2.47 -1.86", "Al 3.19 0.27 1.30", "N 1.61 -2.46 -1.85", "Al 0.06 -3.34 -1.20", "Al -1.52 2.94 1.32", "N -3.09 0.30 -1.86", "Al 1.68 2.98 1.28", "N 0.08 0.29 3.71", "N -3.03 2.04 0.71", "N 3.21 0.30 -1.85", "N -1.50 2.96 -1.79", "N 3.17 2.05 0.70", "N 1.64 2.97 -1.79", "Al -3.06 2.06 -1.19", "Al 3.20 2.07 -1.21", "Al -1.54 -0.66 3.94", "N -1.48 -2.41 3.25", "Al 0.06 0.30 -4.33", "N 1.61 -2.41 3.26", "Al 1.69 -0.70 4.02", "N -3.01 0.25 3.23", "N -1.53 -0.66 -4.11", "N 1.65 -0.65 -4.10", "N 3.12 0.24 3.21"]}, "notes_on_the_results": {"doubts": ["r²SCAN's barrier changed by +0.40 eV from the smaller supercell to the larger, so it may not be converged in the cell's size."]}, "warnings_in_any_run_including_those_set_aside": {"cutoff_below_recommended": "The cutoff of 420 eV is below the recommended 500 eV.", "lost_moment": "An atom or the cell lost its initial magnetic moment.", "changed_spin": "The magnetic moment of an atom or the cell changed by 0.1 Bohr magnetons between two SCF runs.", "neb_end_point": "The last end point is at least 0.151 eV higher than another geometry on the same side of the energy maximum, so the barrier from this end point is underestimated."}, "run_times": ["a first look at one charge, with several r²SCAN relaxations side by side, in our DFT code (97 atoms): 208 s on 16 vCPUs (AMD EPYC).", "a stretch of the search, which is many r²SCAN relaxations and elastic bands, in our DFT code, 5 runs (97 to 301 atoms): 734 to 6,110 s each on 16 vCPUs (AMD EPYC).", "r²SCAN single point, in our DFT code, 2 runs (97 atoms): 15 s each on 16 vCPUs (AMD EPYC).", "r²SCAN single point, at the higher cutoff and on the finer mesh, in our DFT code, 5 runs (301 atoms): 42 to 74 s each on 16 vCPUs (AMD EPYC).", "relaxations in r²SCAN and then in HSE06, in our DFT code (97 atoms): 48 s on 16 vCPUs (AMD EPYC).", "elastic bands in r²SCAN and then in HSE06, with their ends' relaxations, in our DFT code, 4 runs (97 atoms): 180 to 231 s each on 16 vCPUs (AMD EPYC).", "HSE06 single point, in our DFT code (97 atoms): 36 s on 16 vCPUs (AMD EPYC).", "r²SCAN single points that test a closed shell against spin-polarised states, in our DFT code, 3 runs (97 to 301 atoms): 38 to 91 s each on 16 vCPUs (AMD EPYC)."]}